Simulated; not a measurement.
{"formula": "Ti3Pd2Cu2As4", "space_group": "Pm", "property": "magnetic ground state among collinear orders", "method": {"name": "r²SCAN", "program": "dft", "known_error": "On metals with no moment on V to Ni or in an f shell in our tests, it told rightly whether a magnet has a net moment or is an antiferromagnet in 4 of 7, gave moments to 7 of 18 that have no magnetic order, and made weak magnets' moments several times too large. Its competing phases and elements may have used any of our builds. Put on one zero, their energies agreed within 0.13 meV per atom in nine of ten, but about one magnetic run in fifty ended in another state."}, "notes": ["The moments are spins alone, and a site's is that within a sphere whose radius is about 0.4 of its atom's shortest bond.", "A label such as Ti1 counts that element's sites, in the structure's order."], "caution": "Some of these results are doubtful; see the notes after them.", "values": {"magnetic_order": "antiferromagnetic", "kind_of_order_is_decided_in_this_method": false, "net_moment_μB_per_formula_unit": 0.0, "site_moments_μB": {"Ti1": [0.38, -0.38], "Ti2": [0.2, -0.2]}, "list_of_orders": [{"order": "the ground state's order (spins opposed in all of the Ti1–Ti1 pairs at 3.76 Å, all of the Ti2–Ti2 pairs at 3.76 Å and none of the Ti1–Ti2 pairs at 7.04 Å)", "energy_meV_per_magnetic_atom": -0.2}, {"order": "parallel spins (0.3 μB on Ti)", "energy_meV_per_magnetic_atom": 0}, {"order": "spins opposed in all of the Ti1–Ti1 pairs at 3.76 Å (0.3 μB on only 1/3 of the Ti)", "energy_meV_per_magnetic_atom": 0.3}]}, "structure": {"cell": {"a": 6.335, "b": 3.766, "c": 7.453, "beta": 91.6}, "sites": [["Ti", "1a", 0, 0, 0], ["Ti", "1a", 0.4965, 0, 0.8608], ["Ti", "1b", 0.0834, 0.5, 0.3474], ["Pd", "1a", 0.3964, 0, 0.247], ["Pd", "1b", 0.6925, 0.5, 0.1118], ["Cu", "1a", 0.908, 0, 0.6168], ["Cu", "1b", 0.1557, 0.5, 0.7244], ["As", "1a", 0.2997, 0, 0.5618], ["As", "1a", 0.801, 0, 0.3114], ["As", "1b", 0.2848, 0.5, 0.0337], ["As", "1b", 0.774, 0.5, 0.7862]], "relaxed_in": "r²SCAN", "starting_structure": "a calculated one from the Open Quantum Materials Database"}, "ground_state": {"method": "r²SCAN", "program": "dft", "energy_above_hull_meV_per_atom": 63}, "notes_on_the_results": {"notes": ["By their coarse meshes of k-points, the list's energies can be several meV off.", "The magnetic order is undecided, since the lowest states are too close to rank with confidence. One of them has a net moment of 1.1 μB per formula unit, and the values are for another. Spins are parallel out to 3.33 Å, and opposed in all of the Ti1–Ti1 pairs at 3.77 Å and in all of the Ti2–Ti2 pairs at 3.77 Å. The spins form alternating (010) layers, 3.8 Å apart. DFT often gives a metal weak moments that the real one lacks, so this one's may not be real.", "This is the lowest state found from 25 collinear starts. The list's distances and energies, per magnetic atom, are from rougher runs with fewer k-points, on the structure relaxed from parallel spins. With the two compared states relaxed and with the full k-points, this state lies 2.1 meV per magnetic atom below parallel spins. The list leaves out further states, from +1.3 up. The atoms that count as magnetic here are 2/3 of the Ti."]}}